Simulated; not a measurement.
{"formula": "Cu2ZnGeSe2S2", "space_group": "Pmn2_1", "property": "point defect", "of": {"defect": "Ho on Cu's site"}, "method": {"name": "HSE06 supercell at one k-point, with the atoms held where r²SCAN left them after a search in PBEsol, and corrected for its size, with the 4f electrons of Ho held in the core, as many as Ho³⁺ has", "program": "VASP 6.6.1, with our DFT code for the band gap and the permittivities, and pydefect 0.10.1 for the correction", "known_error": "This sort of defect wasn't checked systematically, but donors' levels deeper than 0.1 eV were 0.3 eV from measured ones on average, and anion vacancies' 0.5 eV; any level at which the 4f shell of Ho gains or loses an electron is missing, and so is any charge that needs one."}, "notes": ["Charges from +2 to 0 were calculated, in a supercell of 64 atoms whose images lie 12.0 Å apart. There, at one mean-value k-point, away from Γ, VASP relaxed eleven defect structures with PBEsol, and then, with r²SCAN, the best at each charge that the defect held. A relaxation stops, often at its first step in the second functional, once it is predicted to gain under 4 meV more in the first or 8 meV in the second, and that gain is counted. One that runs out of steps may have up to 50 meV left. The size correction (after Kumagai and Oba) uses a static permittivity of 10.4 to 11.2 by axis.", "Only the nearest neighbours are listed, so longer bonds may be left out.", "The remaining notes are on the crystal's structure and ground state.", "r²SCAN puts Cu's and Ag's filled d levels too high, so such a compound's gap is typically 0.6 to 1.1 eV too narrow, and can close."], "caution": "Some of these results are doubtful; see the notes after them.", "values": {"host_band_gap_eV": 1.45, "stable_charges": [2, 0], "further_charges_may_be_stable": true, "transition_levels": [{"charges": "+2/0", "above_valence_band_eV": 1.1, "below_conduction_band_eV": 0.35}]}, "structure": {"cell": {"a": 7.672, "b": 6.646, "c": 6.309}, "sites": [["Cu", "4b", 0.249, 0.1895, 0], ["Zn", "2a", 0, 0.3541, 0.485], ["Ge", "2a", 0, 0.6616, 0.9889], ["Se", "4b", 0.2479, 0.8385, 0.1195], ["S", "2a", 0, 0.3431, 0.1126], ["S", "2a", 0, 0.6768, 0.6288]], "relaxed_in": "r²SCAN", "starting_structure": "a calculated one from the Materials Project"}, "ground_state": {"method": "r²SCAN", "program": "our DFT code", "energy_above_hull_meV_per_atom": 7, "magnetic_order": "none"}, "notes_on_the_results": {"notes": ["VASP then ran HSE06 on three of the defect's structures and on the perfect cell, with the atoms held. Those are the states that were stable in r²SCAN or might become so, and the hybrid hasn't tested any other charge. The valence-band top is the perfect cell's highest level, moved by r²SCAN's step from its k-point to the true top, and the gap of 1.5 eV is HSE06's by our DFT code.", "As the Fermi level rises through the gap, the defect's charge goes from +2 to 0. (+2/0) lies 1.10 eV above the valence-band top and 0.35 eV below the conduction-band bottom. It takes more than one electron at once, but there the charge +1 lies 0.02 eV higher, so near that a negative U isn't shown. No negative state was found to be stable in the gap.", "Counting from the valence-band top, the study from r²SCAN's energies, in the same gap, has (+2/0) at 1.00 eV. Not all of that study's levels are settled.", "At a charge of +2, it has 2 S at 2.57 Å and 3 Se at 2.64 to 3.05 Å, where Cu had 2 S at 2.28 Å and 2 Se at 2.41 to 2.45 Å, and lies 0.7 Å off the site. At a charge of 0, it has 2 S at 2.59 Å and 3 Se at 2.69 to 3.03 Å, where Cu had 2 S at 2.28 Å and 2 Se at 2.41 to 2.45 Å, and lies 0.7 Å off the site.", "The 4f electrons of Ho are held in the core, so any band edge, level or trapping that they would bring is left out. No run was made at a negative charge, since the search stops where PBEsol shows no level of the defect's own for more electrons, so such a state isn't ruled out.", "The remaining notes are on the crystal's structure and ground state.", "Learned potentials relaxed some other structures of this formula and put them higher, and DFT didn't calculate them, so one may still be lower."]}, "run_times": {"this_property": ["Our DFT code, r²SCAN single point (16 atoms, 36 k-points): 24 s on 4 vCPUs (Intel Xeon Platinum 8488C).", "Our DFT code, HSE06 single point (16 atoms, 54 k-points): 2.1 min on 16 vCPUs (Intel Xeon).", "Our DFT code, r²SCAN single point with band energies (16 atoms, 64 k-points, bands at 4 k-points): 47 s on 4 vCPUs (Intel Xeon Platinum 8259CL).", "Our DFT code, r²SCAN DFPT Γ-point phonons, permittivity and Born charges with their ground state (16 atoms, 120 k-points, further k-points of its own for the field's response): 3.0 min on 16 vCPUs (AMD EPYC).", "pydefect, finite-size charge corrections, 10 runs: 2 to 3 s each on 4 vCPUs (AMD EPYC), summing to 27 s.", "Its runs, timed or not, include those on the perfect crystal, and the semilocal search for the defect's structures."]}}